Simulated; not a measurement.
{"formula": "Pt2GaSi", "space_group": "P2_1/m", "property": "relaxed structure and formation energy", "method": {"name": "r²SCAN", "program": "our DFT code", "known_error": "On alloys and other crystals with few anions or none in our tests, it missed measured formation enthalpies by 0.05 eV per atom and volumes by 1.5% on average. Its competing phases and elements may have used any of our builds. Put on one zero, their energies agreed within 0.13 meV per atom in nine of ten, but about one magnetic run in fifty ended in another state."}, "notes": ["A learned potential took the relaxation's first steps, and DFT finished it. No distortion of lower symmetry was looked for, except any that an order of spins or orbitals brings, so the crystal may be unstable against one.", "The values with spin–orbit coupling rest on a further run, with no atom moved. All the others leave it out. In our tests on six compounds, our DFT code and VASP differed by 0.01 eV per atom on average in the coupling's effect on the formation energy.", "The hull is built from a list of measured and predicted phases of these elements, in the same method. Most of those were relaxed by a learned potential and then loosely by DFT, which in a few left the potential's cell as it was.", "In our tests the cohesive energies of 22 transition metals missed by 0.4 eV per atom on average, and a compound carries its elements' errors in proportion.", "The states at the Fermi level are averaged over about 0.1 eV.", "A label such as Pt1 counts that element's sites, in the structure's order.", "The formation energy is relative to fcc Pt, α-Ga and diamond Si.", "Our list of phases has no other structure of this formula, so none was compared."], "values": {"formation_energy_eV_per_atom": -0.754, "energy_above_hull_meV_per_atom": 0, "cohesive_energy_eV_per_atom": 5.47, "band_gap_eV": 0.0, "states_at_fermi_level_per_eV_per_atom": 0.23, "unenhanced_sommerfeld_coefficient_mJ_per_K2_per_mol_of_atoms": 0.55, "density_g_per_cm3": 13.1, "volume_Å3_per_atom": 15.47, "magnetic_order": "none", "formation_energy_with_spin_orbit_eV_per_atom": -0.729, "band_gap_with_spin_orbit_eV": 0.0, "states_at_fermi_level_with_spin_orbit_per_eV_per_atom": 0.23, "dimensions_of_bonding": 3, "is_polar": false, "nearest_neighbours_Å": {"Pt–Si": 2.41, "Pt–Ga": 2.54}, "neighbours": {"Pt1": "3 Si (2 at 2.43 and 1 at 2.51 Å), 3 Ga (1 at 2.54 and 2 at 2.66 Å) and 2 Pt at 2.82 and 2.88 Å", "Pt2": "3 Si (1 at 2.41 and 2 at 2.56 Å), 3 Ga (2 at 2.55 and 1 at 2.62 Å) and 4 Pt (1 at 2.82, 1 at 2.88 and 2 at 2.92 Å)", "Ga": "6 Pt at 2.54 to 2.66 Å and 2 Ga at 2.84 Å", "Si": "6 Pt at 2.41 to 2.56 Å"}, "shortest_distances_of_other_pairs_Å": {"Si–Si": 2.92, "Ga–Si": 3.51}, "lowest_mixture_of_other_formulas": [{"formula": "Pt4GaSi3", "space_group": "Pm", "share_of_atoms": 0.667, "formation_energy_eV_per_atom": -0.737, "structure_is_by_analogy": true}, {"formula": "PtGa", "space_group": "P6_3/mmc", "share_of_atoms": 0.333, "formation_energy_eV_per_atom": -0.708, "structure_is_from": "Alexandria"}], "energy_above_that_mixture_meV_per_atom": -27}, "structure": {"cell": {"a": 5.564, "b": 3.554, "c": 6.257, "beta": 90.29}, "sites": [["Pt", "2e", -0.0002, 0.25, 0.2842], ["Pt", "2e", 0.5048, 0.25, 0.1849], ["Ga", "2e", 0.6816, 0.25, 0.5746], ["Si", "2e", 0.1883, 0.25, 0.9214]], "relaxed_in": "r²SCAN", "before_relaxation": {"source": "a guess, made by putting other elements into another crystal's structure, and relaxing or resizing it with learned potentials", "space_group": "P2_1/m", "cell": {"a": 5.551, "b": 3.597, "c": 6.269, "beta": 90.1}, "sites": [["Pt", "2e", 0.0019, 0.25, 0.2805], ["Pt", "2e", 0.5072, 0.25, 0.1855], ["Ga", "2e", 0.6853, 0.25, 0.5774], ["Si", "2e", 0.191, 0.25, 0.9211]]}}, "notes_on_the_results": {"notes": ["The relaxed crystal is itself among the listed phases, one built by analogy with a form of Pt₂GeSi.", "No lower state came from starting with parallel spins."]}, "run_times": {"relaxation_and_ground_state": ["The learned potential PET-MAD, first guess at the structure, which DFT may not use (8 atoms): 17 s on 4 vCPUs (Intel Xeon).", "Our DFT code, r²SCAN single point, 4 runs (8 atoms): from 9 s (240 k-points, light settings) to 16 s (240 k-points, spin-polarised, light settings) on 4 vCPUs (AMD EPYC), summing to 50 s.", "Our DFT code, r²SCAN single point (8 atoms, 672 k-points): 9 s on 16 vCPUs (AMD EPYC).", "Our DFT code, r²SCAN relaxation, 2 runs (8 atoms, 7 steps): 10 s (288 k-points) and 20 s (672 k-points) on 16 vCPUs.", "Our DFT code, r²SCAN single point with band energies (8 atoms, 360 k-points, bands at 486 k-points): 11 s on 16 vCPUs (AMD EPYC).", "Our DFT code, r²SCAN single point with density of states (8 atoms, 160 k-points, 1,280-point k-mesh for the density of states): 7 s on 16 vCPUs (AMD EPYC).", "Our DFT code, r²SCAN+SOC single point with density of states (8 atoms, 160 k-points, 1,280-point k-mesh for the density of states): 30 s on 16 vCPUs (AMD EPYC).", "Together these used 28 vCPU-minutes."]}}